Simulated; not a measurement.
{"formula": "K3Ac3HfS8", "space_group": "R-3m", "property": "electric field gradients and quadrupole couplings", "method": {"name": "r²SCAN+rVV10", "program": "dft", "known_error": "In our tests on 74 crystals, 83 quadrupole couplings of various elements lay typically 10% from the measured ones, and within 25% four times in five, though small ones can be far off."}, "notes": ["The gradients are for atoms at rest. Vzz is the tensor's principal value of largest size. A coupling is the size of eQVzz/h, for the isotope's tabulated quadrupole moment Q (Stone, IAEA, INDC(NDS)-0833, 2021). A site's number counts its element's sites in the structure's order.", "Spin–orbit coupling is left out, which can move the gradients at and beside Hf. In our tests it moved some heavy elements' by next to nothing, and Bi's in Bi₂Se₃ by over half.", "We haven't compared a gradient at Ac with measurement, so the known error doesn't cover it.", "The remaining notes are on the crystal's structure and ground state.", "The gap in r²SCAN+rVV10 is typically 20 to 30% too narrow, by our tests."], "structure": {"cell": {"a": 8.521, "c": 22.055}, "sites": [["K", "9d", 0.5, 0, 0.5], ["Ac", "9e", 0.5, 0, 0], ["Hf", "3a", 0, 0, 0], ["S", "6c", 0, 0, 0.2594], ["S", "18h", 0.1463, 0.8537, 0.0658]], "relaxed_in": "r²SCAN+rVV10", "starting_structure": "a calculated one from the Alexandria database"}, "values": {"sites": {"K": {"Vzz_1e21_V_per_m2": -1.37, "asymmetry": 0.58, "Vzz_axis": "at 60° to its shortest bond (to S)", "isotope": "39K", "quadrupole_coupling_size_MHz": 1.99, "highest_NQR_line_MHz": 1.05}, "Ac": {"Vzz_1e21_V_per_m2": 24.4, "asymmetry": 0.3}, "Hf": {"Vzz_1e21_V_per_m2": 2.51, "asymmetry": 0.0, "isotope": "177Hf", "quadrupole_coupling_size_MHz": 205, "highest_NQR_line_MHz": 43.8}, "S1": {"Vzz_1e21_V_per_m2": 1.53, "asymmetry": 0.0, "isotope": "33S", "quadrupole_coupling_size_MHz": 2.57, "highest_NQR_line_MHz": 1.28}, "S2": {"Vzz_1e21_V_per_m2": 2.8, "asymmetry": 0.32, "isotope": "33S", "quadrupole_coupling_size_MHz": 4.69, "highest_NQR_line_MHz": 2.38}}}, "ground_state": {"method": "r²SCAN+rVV10", "program": "dft", "energy_above_hull_meV_per_atom": 55, "magnetic_order": "none"}, "run_times": {"this_property": ["r²SCAN+rVV10 single point with electric field gradients (15 atoms, 108 k-points): 63 s on 4 vCPUs (Intel Xeon)."]}}